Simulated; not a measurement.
{"formula": "Sr2Nb2O7", "space_group": "Cmc2_1", "property": "the electronic and static permittivities, Born charges and optical vibrations at Γ", "method": {"name": "the dielectric response, starting from the crystal as relaxed in revPBE", "program": "our DFT code", "run_in": "revPBE", "as_run": ["Our DFT code calculated the response to a field and the vibrations at Γ by perturbation theory in revPBE, for the relaxed crystal."], "by_quantity": ["birefringence: revPBE, of the electrons alone, at long wavelengths; in size", "refractive index: revPBE, of the electrons alone, at long wavelengths"], "in_general": "Perturbation theory gives the electronic permittivity and, except in most magnets, the Born charges. Where it can't take the ground state's functional, another stands in. Harmonic vibrations give the ions' part. Against measurements, r²SCAN's electronic permittivity was typically 5% off (HSE06's 2%), at worst 31% high or 66% low, and the top frequency 3%. Across 120 crystals, r²SCAN's static permittivity was typically 4% off below 20, and 21% above. Our DFT code gives the electrons' response and force constants. A repeat uses VASP. Our own scripts take slopes where runs give only forces or Berry phases, impose symmetry and sum rules, find the modes, and apply Gonze and Lee's formulas."}, "notes": ["Our DFT code calculated the response to a field and the vibrations at Γ by perturbation theory in revPBE, for the relaxed crystal."], "caution": "Some of these results are doubtful; see the notes after them.", "structure": {"cell": {"a": 3.979, "b": 27.53, "c": 5.887}, "sites": [["Sr", "4a", 0, 0.0502, 0], ["Sr", "4a", 0, 0.209, 0.4303], ["Nb", "4a", 0, 0.339, 0.4659], ["Nb", "4a", 0, 0.4405, 1.0056], ["O", "4a", 0, 0.0493, 0.5461], ["O", "4a", 0, 0.1506, 0.0072], ["O", "4a", 0, 0.2865, 0.6753], ["O", "4a", 0, 0.302, 0.2076], ["O", "4a", 0, 0.3893, 0.8096], ["O", "4a", 0, 0.4074, 0.3143], ["O", "4a", 0, 0.4911, 0.7758]], "relaxed_in": "revPBE", "starting_structure": "a measured one from the Crystallography Open Database"}, "values": {"electronic_permittivity": 4.51, "static_permittivity": null, "refractive_index": 2.123, "birefringence": 0.163, "lowest_optical_vibration_at_Γ_in_cm⁻¹": -12, "highest_vibration_at_Γ_without_the_longitudinal_shift_in_cm⁻¹": 825, "highest_vibration_at_Γ_with_the_longitudinal_shift_in_cm⁻¹": 841}, "notes_on_the_results": {"notes": ["Electronic permittivity ε∞, with the ions held: 4.90 along a, 4.20 along b and 4.42 along c, with a mean of 4.51. Well below the gap and above the vibrations, the mean gives a refractive index of 2.123, and the birefringence is 0.163.", "Born charges in e, as means over directions, with their range over an element's sites: Sr +2.48 to +2.81, Nb +6.33 to +6.49, O −2.95 to −2.15.", "The static permittivity is too unsure to count as a result. A polar vibration, at 16 cm⁻¹, is too near zero to tell whether the crystal would distort, since for such a vibration a real frequency under 24 cm⁻¹ can't be told from an imaginary one. As calculated, the static permittivity would be 1244 along a, 48.9 along b and 27.5 along c, with a mean of 440.", "Optical vibrations at Γ, without the longitudinal shift, run from 12i to 825 cm⁻¹, and number 63. The lowest one's kinetic energy is 95% Nb, and the highest one's 89% O and 11% Nb. With the field that a long polar wave brings, the highest frequency in any direction is 841 cm⁻¹.", "By site, the lowest vibration's kinetic energy is 95% Nb1."], "on_the_method": {"caveats": ["The static permittivity is too unsure to count as a result. A polar vibration, at 16 cm⁻¹, is too near zero to tell whether the crystal would distort, since for such a vibration a real frequency under 24 cm⁻¹ can't be told from an imaginary one."]}}, "run_times": {"this_calculation": ["Our DFT code, revPBE DFPT Γ-point phonons, permittivity and Born charges with their ground state (22 atoms, 40 k-points, further k-points of its own for the field's response): 44 s on 16 vCPUs (AMD EPYC).", "Our DFT code, revPBE DFPT Γ-point phonons with their ground state (22 atoms, 120 k-points): 2.1 min on 16 vCPUs (Intel Xeon).", "Together these used 46 vCPU-minutes."]}}